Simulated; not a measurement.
{"material": "LaAl₀.₇₅In₀.₂₅O₃/CaZr₀.₂₅Sn₀.₇₅O₃ on YGa₀.₅Lu₀.₅O₃(001)", "family": "junctions of perovskite oxides", "design": {"substrate": "YGa0.5Lu0.5O3", "face": "001", "first": "LaAl0.75In0.25O3", "second": "CaZr0.25Sn0.75O3"}, "junction": "LaAl₀.₇₅In₀.₂₅O₃/CaZr₀.₂₅Sn₀.₇₅O₃ on YGa₀.₅Lu₀.₅O₃(001)", "structure": "perovskite", "substrate": "YGa₀.₅Lu₀.₅O₃", "face": "(001)", "method": {"program": "dft", "version": "0.2.0 for most permittivities and relaxations of superlattices", "settings": "PAW at 520 eV. Each layer is relaxed in r²SCAN as a strained bulk crystal. Its band edges are those of a dielectric-dependent hybrid, which is PBE0 with its share of exact exchange set once to the inverse of the layer's electronic permittivity in r²SCAN. r²SCAN adds the shifts from a finer k-mesh and from spin–orbit coupling. The potentials at the atoms of an r²SCAN superlattice line up the two layers, whose middles are held while the interfaces relax, and the barriers are the mean of its two interfaces'."}, "check_against_measurements": {"summary": "The barrier for holes was compared with five measured junctions (Schafranek et al., 2011; Treske et al., 2015; Baniecki et al., 2017; Kim et al., 2019; Hoffmann et al., 2026), which are too few for a verdict. Two of the five are photoemission values that their authors think 0.3 and 0.4 eV too small, and two more junctions were left out since laboratories disagree. Its mean error was 0.58 eV in a value, more than the measured values' mean size of 0.34 eV, and 0.43 eV in a change between two junctions, which beats predicting no change (0.73 eV) only through one of the five. Two barriers calculated as 1.1 eV were measured as 0.16 and 0.30 eV, and one calculated as −0.54 eV as 0.15 eV. HSE06, which hadn't been chosen beforehand, did better on the same five, with 0.37 eV in a value and 0.16 eV in a change. The barrier for electrons did worse than predicting no change, with a mean error of 1.2 eV on six junctions, whose values were derived from valence offsets and gaps, or from tunnelling fits that their authors call underestimates (Kim et al., 2017 and 2019; Cho et al., 2021). Alloys and the gaps are unchecked.", "properties": {"barrier for holes": {"bar": "missed, with too few cases, an error in a change of 0.43 eV, against a bar of 0.35 and 0.73 for predicting no change, and an error in a value of 0.58 eV, against a bar of 0.17", "least_change_taken_as_resolved": "0.75 eV"}}, "failed": {"barrier for electrons": "an error in a change of 0.83 eV, against a bar of 0.13 and 0.27 for predicting no change"}}, "warnings": "An alloy is one small ordered cell, the interfaces are undoped, and the atoms don't vibrate. Whether a layer could be grown, or would relax its strain, separate or take another structure, is untested. Each bulk layer keeps a centre of inversion, so a ferroelectric is calculated unpolarised. The superlattice's free planes can polarise. In five junctions with a titanate, barring their moves in the plane changed the r²SCAN line-up by up to 0.05 eV. Relaxed in the DFT code's r²SCAN, eleven alloys' lattice constants lay from 0.1% below to 0.8% above the interpolated ones, so an alloy's strains can be out by that much. Two B cations in equal amounts are in rock-salt order, whose gap may be far from a random alloy's. The layers share an AO plane at one interface and a BO₂ plane at the other, and the barriers are the mean of the two. Those planes leave no charge even where the cations' valences differ, so any electron gas is left out.", "definitions": "The barrier for electrons is the second layer's conduction edge less the first's, and that for holes is the first's valence edge less the second's. Of the four methods, the last is the result, and the only one that the check against measurements speaks of. The substrate only sets the lattice in the plane. Strain is positive under tension, against a lattice that in an alloy is interpolated linearly between calculated ones.", "barriers_from_the_first_layer_into_the_second_eV": {"r²SCAN": {"electrons": -1.129, "holes": 0.597}, "HSE06": {"electrons": -1.278, "holes": 0.616}, "dielectric-dependent hybrid": {"electrons": -1.217, "holes": 0.774}, "that hybrid with spin–orbit coupling": {"electrons": -1.22, "holes": 0.776}}, "calculated_alignment": "staggered (type II)", "layers": [{"material": "LaAl₀.₇₅In₀.₂₅O₃", "is_an_ordered_model_of_an_alloy": true, "strains_along_the_cell_vectors_in_the_plane_percent": [1.5, 1.5], "principal_strains_in_the_plane_percent": [1.5, 1.5], "strain_along_the_growth_percent": -0.67, "mean_bonds_A": {"In–O": 2.122, "Al–O": 1.938}, "mean_B_O_B_angles_degrees": {"in the plane": 160.5, "across the plane": 160.1}, "electronic_permittivity_r2scan": 4.38, "share_of_exact_exchange": 0.228, "orbitals_of_the_edges_r2scan": {"valence": {"O 2p": 0.934, "La 5p": 0.011, "La 5d": 0.041, "La 4f": 0.01}, "conduction": {"O 2s": 0.032, "O 2p": 0.05, "La 5d": 0.565, "La 4f": 0.348}}, "gap_eV": {"r²SCAN": 4.654, "HSE06": 5.763, "dielectric-dependent hybrid": 6.312, "that hybrid with spin–orbit coupling": 6.316}, "structure_before_relaxing_A": {"symbols": ["O", "O", "O", "O", "O", "O", "O", "O", "O", "O", "O", "O", "In", "Al", "Al", "Al", "La", "La", "La", "La"], "cell": [[5.564, 0.0, 0.0], [0.0, 5.564, 0.0], [0.0, 0.0, 7.683249]], "positions": [[1.2519, 1.5301, -0.192099], [4.0339, 1.2519, 0.192099], [1.5301, 4.3121, -0.192099], [4.3121, 4.0339, 0.192099], [0.278174, 0.0, 1.920812], [2.503826, 2.782, 1.920812], [1.2519, 1.5301, 4.033724], [4.0339, 1.2519, 3.649525], [1.5301, 4.3121, 4.033724], [4.3121, 4.0339, 3.649525], [-0.278174, 0.0, 5.762437], [3.060174, 2.782, 5.762437], [0.0, 0.0, 0.0], [2.782, 2.782, 0.0], [0.0, 0.0, 3.841625], [2.782, 2.782, 3.841625], [2.782, 0.0, 1.920812], [0.0, 2.782, 1.920812], [2.782, 0.0, 5.762437], [0.0, 2.782, 5.762437]]}, "structure_after_relaxing_A": {"symbols": ["O", "O", "O", "O", "O", "O", "O", "O", "O", "O", "O", "O", "In", "Al", "Al", "Al", "La", "La", "La", "La"], "cell": [[5.564, 0.0, 0.0], [0.0, 5.564, 0.0], [0.016413, -0.06369, 7.700365]], "positions": [[1.225781, 1.684639, 7.474706], [3.810736, 1.199918, 0.230418], [1.769677, 4.300392, 7.469947], [4.354632, 3.81567, 0.225659], [0.344235, -0.02837, 2.061225], [2.459696, 2.82557, 1.961759], [1.432249, 1.341038, 4.059804], [4.204488, 1.393117, 3.607453], [1.375925, 4.107193, 4.092912], [4.148164, 4.159272, 3.640561], [5.236178, -0.03532, 5.63914], [3.120718, 2.67474, 5.738606], [0.0, 0.0, 0.0], [2.782, 2.782, 0.0], [0.008207, -0.031845, 3.850183], [2.790207, 2.750155, 3.850183], [2.788777, -0.099711, 1.987968], [0.016038, 2.716499, 1.991591], [2.791636, 0.03602, 5.712397], [0.000376, 2.783811, 5.708775]]}}, {"material": "CaZr₀.₂₅Sn₀.₇₅O₃", "is_an_ordered_model_of_an_alloy": true, "strains_along_the_cell_vectors_in_the_plane_percent": [-0.86, -0.86], "principal_strains_in_the_plane_percent": [-0.86, -0.86], "strain_along_the_growth_percent": 0.59, "mean_bonds_A": {"Zr–O": 2.081, "Sn–O": 2.058}, "mean_B_O_B_angles_degrees": {"in the plane": 146.5, "across the plane": 146.7}, "electronic_permittivity_r2scan": 3.96, "share_of_exact_exchange": 0.253, "orbitals_of_the_edges_r2scan": {"valence": {"O 2p": 0.987, "Ca 3p": 0.005}, "conduction": {"O 2s": 0.242, "O 2p": 0.203, "Zr 5s": 0.029, "Zr 4d": 0.006, "Sn 5s": 0.366, "Ca 3s": 0.007, "Ca 4s": 0.143}}, "gap_eV": {"r²SCAN": 4.123, "HSE06": 5.101, "dielectric-dependent hybrid": 5.869, "that hybrid with spin–orbit coupling": 5.873}, "structure_before_relaxing_A": {"symbols": ["O", "O", "O", "O", "O", "O", "O", "O", "O", "O", "O", "O", "Zr", "Sn", "Sn", "Sn", "Ca", "Ca", "Ca", "Ca"], "cell": [[5.564, 0.0, 0.0], [0.0, 5.564, 0.0], [0.0, 0.0, 7.978012]], "positions": [[1.2519, 1.5301, -0.199439], [4.0339, 1.2519, 0.199439], [1.5301, 4.3121, -0.199439], [4.3121, 4.0339, 0.199439], [0.278215, 0.0, 1.994503], [2.503785, 2.782, 1.994503], [1.2519, 1.5301, 4.188446], [4.0339, 1.2519, 3.789567], [1.5301, 4.3121, 4.188446], [4.3121, 4.0339, 3.789567], [-0.278215, 0.0, 5.983509], [3.060215, 2.782, 5.983509], [0.0, 0.0, 0.0], [2.782, 2.782, 0.0], [0.0, 0.0, 3.989006], [2.782, 2.782, 3.989006], [2.782, 0.0, 1.994503], [0.0, 2.782, 1.994503], [2.782, 0.0, 5.983509], [0.0, 2.782, 5.983509]]}, "structure_after_relaxing_A": {"symbols": ["O", "O", "O", "O", "O", "O", "O", "O", "O", "O", "O", "O", "Zr", "Sn", "Sn", "Sn", "Ca", "Ca", "Ca", "Ca"], "cell": [[5.564, 0.0, 0.0], [0.0, 5.564, 0.0], [-0.014542, 0.036899, 7.98348]], "positions": [[1.093809, 1.730832, 7.560587], [3.855812, 1.104988, 0.409263], [1.693646, 4.495911, 7.574217], [4.455649, 3.870067, 0.422893], [0.544873, 0.204837, 2.017267], [2.201559, 2.996162, 2.003908], [1.103821, 1.682786, 4.43247], [3.884322, 1.138471, 3.546009], [1.665136, 4.462429, 4.437471], [4.445636, 3.918113, 3.55101], [5.004585, -0.167938, 5.966213], [3.347899, 2.604737, 5.979571], [0.0, 0.0, 0.0], [2.782, 2.782, -0.0], [-0.007271, 0.01845, 3.99174], [2.774729, 2.80045, 3.99174], [2.832689, -0.26028, 2.002834], [-0.072651, 2.53069, 2.018244], [2.716769, 0.29718, 5.980645], [0.058108, 3.070209, 5.965236]]}}], "superlattice": {"thicknesses_A": {"CaZr₀.₂₅Sn₀.₇₅O₃": 22.0, "LaAl₀.₇₅In₀.₂₅O₃": 25.0}, "atoms_held": [1, 3, 6, 8, 11, 14, 17, 20, 23, 26, 29, 31, 34, 36, 39, 42, 45, 48, 51, 53, 56, 59, 63, 66, 70, 73, 76, 79, 82, 85, 89, 92, 95, 98, 102, 105, 108, 111, 115, 118], "structure_before_relaxing_A": {"symbols": ["O", "O", "O", "O", "O", "O", "O", "O", "O", "O", "O", "O", "O", "O", "O", "O", "O", "O", "O", "O", "O", "O", "O", "O", "O", "O", "O", "O", "O", "O", "O", "O", "O", "Zr", "Zr", "Zr", "Sn", "Sn", "Sn", "Sn", "Sn", "Sn", "Sn", "Sn", "Ca", "Ca", "Ca", "Ca", "Ca", "Ca", "Ca", "Ca", "Ca", "Ca", "Ca", "O", "O", "O", "O", "O", "O", "O", "O", "O", "O", "O", "O", "O", "O", "O", "O", "O", "O", "O", "O", "O", "O", "O", "O", "O", "O", "O", "O", "O", "O", "O", "O", "O", "O", "O", "O", "O", "O", "O", "In", "In", "In", "Al", "Al", "Al", "Al", "Al", "Al", "Al", "Al", "Al", "Al", "La", "La", "La", "La", "La", "La", "La", "La", "La", "La", "La", "La", "La"], "cell": [[5.564, 0.0, 0.0], [0.0, 5.564, 0.0], [0.013352, -0.10552, 46.980756]], "positions": [[1.121703, 1.588413, 46.557863], [1.093809, 1.730832, 7.560587], [1.079267, 1.767731, 15.544067], [3.84127, 1.141887, 8.392743], [3.826728, 1.178786, 16.376223], [1.72154, 4.353492, 46.571493], [1.693646, 4.495911, 7.574217], [1.679104, 4.53281, 15.557697], [4.441107, 3.906966, 8.406373], [4.426565, 3.943865, 16.389853], [0.544873, 0.204837, 2.017267], [0.530331, 0.241736, 10.000747], [0.515789, 0.278635, 17.984227], [2.201559, 2.996162, 2.003908], [2.187017, 3.033061, 9.987388], [2.172475, 3.06996, 17.970868], [1.103821, 1.682786, 4.43247], [1.089279, 1.719685, 12.41595], [1.074737, 1.756584, 20.39943], [3.884322, 1.138471, 3.546009], [3.86978, 1.17537, 11.529489], [3.855238, 1.212269, 19.512969], [1.665136, 4.462429, 4.437471], [1.650594, 4.499328, 12.420951], [1.636052, 4.536227, 20.404431], [4.445636, 3.918113, 3.55101], [4.431094, 3.955012, 11.53449], [4.416552, 3.991911, 19.51797], [5.004585, 5.396062, 5.966213], [4.990043, 5.432961, 13.949693], [3.347899, 2.604737, 5.979571], [3.333357, 2.641636, 13.963051], [3.318815, 2.678535, 21.946531], [0.0, -0.0, 0.0], [5.549458, 0.036899, 7.98348], [5.534916, 0.073798, 15.96696], [2.767458, 2.818899, 7.98348], [2.752916, 2.855798, 15.96696], [5.556729, 0.01845, 3.99174], [5.542187, 0.055349, 11.97522], [5.527645, 0.092248, 19.9587], [2.774729, 2.80045, 3.99174], [2.760187, 2.837349, 11.97522], [2.745645, 2.874248, 19.9587], [2.832689, 5.30372, 2.002834], [2.818147, 5.340619, 9.986314], [2.803605, 5.377518, 17.969794], [5.491349, 2.53069, 2.018244], [5.476807, 2.567589, 10.001724], [5.462265, 2.604488, 17.985204], [2.716769, 0.29718, 5.980645], [2.702227, 0.334079, 13.964125], [0.058108, 3.070209, 5.965236], [0.043566, 3.107108, 13.948716], [0.029024, 3.144007, 21.932196], [1.173481, 1.833879, 23.654002], [1.189894, 1.770189, 31.354367], [1.206307, 1.706499, 39.054732], [3.774849, 1.285468, 24.110079], [3.791262, 1.221778, 31.810444], [3.807675, 1.158088, 39.510809], [3.810736, 1.199918, 0.230418], [1.717377, 4.449632, 23.649243], [1.73379, 4.385942, 31.349608], [1.750203, 4.322252, 39.049973], [4.318745, 3.90122, 24.10532], [4.335158, 3.83753, 31.805685], [4.351571, 3.77384, 39.50605], [4.354632, 3.81567, 0.225659], [0.308348, 0.05718, 25.940886], [0.324761, -0.00651, 33.641251], [0.341174, -0.0702, 41.341616], [2.423809, 2.91112, 25.84142], [2.440222, 2.84743, 33.541785], [2.456635, 2.78374, 41.24215], [1.396362, 1.426588, 27.939465], [1.412775, 1.362898, 35.63983], [1.429188, 1.299208, 43.340195], [4.168601, 1.478667, 27.487114], [4.185014, 1.414977, 35.187479], [4.201427, 1.351287, 42.887844], [1.340038, 4.192743, 27.972573], [1.356451, 4.129053, 35.672938], [1.372864, 4.065363, 43.373303], [4.112277, 4.244822, 27.520222], [4.12869, 4.181132, 35.220587], [4.145103, 4.117442, 42.920952], [5.183878, 0.11392, 21.818436], [5.200291, 0.05023, 29.518801], [5.216704, -0.01346, 37.219166], [5.233117, -0.07715, 44.919531], [3.084831, 2.76029, 29.618267], [3.101244, 2.6966, 37.318632], [3.117657, 2.63291, 45.018997], [5.528113, 0.08555, 23.879661], [5.544526, 0.02186, 31.580026], [5.560939, -0.04183, 39.280391], [2.746113, 2.86755, 23.879661], [2.762526, 2.80386, 31.580026], [2.778939, 2.74017, 39.280391], [2.782, 2.782, -0.0], [5.53632, 0.053705, 27.729844], [5.552733, -0.009985, 35.430209], [5.569146, -0.073675, 43.130574], [2.75432, 2.835705, 27.729844], [2.770733, 2.772015, 35.430209], [2.787146, 2.708325, 43.130574], [2.75289, -0.014161, 25.867629], [2.769303, 5.486149, 33.567994], [2.785716, 5.422459, 41.268359], [5.544151, 2.802049, 25.871252], [5.560564, 2.738359, 33.571617], [0.012977, 2.674669, 41.271982], [2.739336, 0.18526, 21.891693], [2.755749, 0.12157, 29.592058], [2.772162, 0.05788, 37.292423], [2.788575, -0.00581, 44.992788], [5.528489, 2.869361, 29.588436], [5.544902, 2.805671, 37.288801], [5.561315, 2.741981, 44.989166]]}, "structure_after_relaxing_A": {"symbols": ["O", "O", "O", "O", "O", "O", "O", "O", "O", "O", "O", "O", "O", "O", "O", "O", "O", "O", "O", "O", "O", "O", "O", "O", "O", "O", "O", "O", "O", "O", "O", "O", "O", "Zr", "Zr", "Zr", "Sn", "Sn", "Sn", "Sn", "Sn", "Sn", "Sn", "Sn", "Ca", "Ca", "Ca", "Ca", "Ca", "Ca", "Ca", "Ca", "Ca", "Ca", "Ca", "O", "O", "O", "O", "O", "O", "O", "O", "O", "O", "O", "O", "O", "O", "O", "O", "O", "O", "O", "O", "O", "O", "O", "O", "O", "O", "O", "O", "O", "O", "O", "O", "O", "O", "O", "O", "O", "O", "O", "In", "In", "In", "Al", "Al", "Al", "Al", "Al", "Al", "Al", "Al", "Al", "Al", "La", "La", "La", "La", "La", "La", "La", "La", "La", "La", "La", "La", "La"], "cell": [[5.564, 0.0, 0.0], [0.0, 5.564, 0.0], [0.013352, -0.10552, 46.980756]], "positions": [[1.272814, 1.52632, 46.667596], [1.093809, 1.730832, 7.560587], [1.082307, 1.765985, 15.52494], [3.84127, 1.141887, 8.392743], [3.833434, 1.179797, 16.37085], [1.626233, 4.204061, 46.6746], [1.693646, 4.495911, 7.574217], [1.681784, 4.53124, 15.556018], [4.441107, 3.906966, 8.406373], [4.428144, 3.945799, 16.372145], [0.521037, 0.199616, 2.040268], [0.530331, 0.241736, 10.000747], [0.535063, 0.302852, 17.951808], [2.261865, 2.963214, 1.930622], [2.187017, 3.033061, 9.987388], [2.168239, 3.049587, 17.953881], [1.095106, 1.683634, 4.418699], [1.089279, 1.719685, 12.41595], [1.077062, 1.75327, 20.422087], [3.867242, 1.118045, 3.521914], [3.86978, 1.17537, 11.529489], [3.852027, 1.199698, 19.513627], [1.654433, 4.457297, 4.409145], [1.650594, 4.499328, 12.420951], [1.664312, 4.554863, 20.300402], [4.450045, 3.916571, 3.514287], [4.431094, 3.955012, 11.53449], [4.399469, 4.007243, 19.442899], [4.994933, 5.391735, 5.969268], [4.990043, 5.432961, 13.949693], [3.337437, 2.607097, 5.95741], [3.333357, 2.641636, 13.963051], [3.255944, 2.759544, 21.946945], [-0.012356, -0.008451, 0.09351], [5.549458, 0.036899, 7.98348], [5.536528, 0.075523, 15.946371], [2.767458, 2.818899, 7.98348], [2.753941, 2.851212, 15.957767], [5.538155, 0.023777, 4.004793], [5.542187, 0.055349, 11.97522], [5.541501, 0.080368, 19.89154], [2.767671, 2.796857, 3.936873], [2.760187, 2.837349, 11.97522], [2.753813, 2.867599, 19.942462], [2.817454, 5.303649, 1.935807], [2.818147, 5.340619, 9.986314], [2.810784, 5.359074, 17.947826], [5.500143, 2.58139, 1.945959], [5.476807, 2.567589, 10.001724], [5.463056, 2.609263, 17.953464], [2.705124, 0.300155, 5.956584], [2.702227, 0.334079, 13.964125], [0.055068, 3.064135, 5.952235], [0.043566, 3.107108, 13.948716], [0.014428, 3.083101, 22.095682], [1.23606, 1.792949, 23.62354], [1.189894, 1.770189, 31.354367], [1.205329, 1.710362, 39.064883], [3.823004, 1.329199, 24.208723], [3.791262, 1.221778, 31.810444], [3.807035, 1.159776, 39.524413], [3.894466, 1.247083, 0.276268], [1.693018, 4.416701, 23.668077], [1.73379, 4.385942, 31.349608], [1.753452, 4.325352, 39.061886], [4.27211, 3.9655, 24.22949], [4.335158, 3.83753, 31.805685], [4.352714, 3.774207, 39.521879], [4.295116, 3.922906, 0.274202], [0.331202, 0.077358, 25.963889], [0.324761, -0.00651, 33.641251], [0.342727, -0.048988, 41.361804], [2.395802, 2.900516, 25.87756], [2.440222, 2.84743, 33.541785], [2.45634, 2.789297, 41.268363], [1.381716, 1.440438, 27.980626], [1.412775, 1.362898, 35.63983], [1.407665, 1.325077, 43.377252], [4.153079, 1.461117, 27.511375], [4.185014, 1.414977, 35.187479], [4.186503, 1.33698, 42.917049], [1.357958, 4.209996, 27.996565], [1.356451, 4.129053, 35.672938], [1.386169, 4.097205, 43.400642], [4.13062, 4.222907, 27.5332], [4.12869, 4.181132, 35.220587], [4.166411, 4.113205, 42.941003], [5.061332, -0.128148, 21.845291], [5.193601, 0.036546, 29.529247], [5.216704, -0.01346, 37.219166], [5.238534, -0.077989, 44.986481], [3.087273, 2.76177, 29.633019], [3.101244, 2.6966, 37.318632], [3.143771, 2.646394, 45.044229], [5.528104, 0.103613, 23.899679], [5.544526, 0.02186, 31.580026], [5.561547, -0.041394, 39.290081], [2.762753, 2.883551, 23.953241], [2.762526, 2.80386, 31.580026], [2.779467, 2.741321, 39.28906], [2.748762, 2.777541, 0.062483], [5.545147, 0.056498, 27.746725], [5.552733, -0.009985, 35.430209], [5.559882, -0.07119, 43.161094], [2.747332, 2.831398, 27.754252], [2.770733, 2.772015, 35.430209], [2.793394, 2.718482, 43.162486], [2.763476, -0.026891, 25.913029], [2.769303, 5.486149, 33.567994], [2.786524, 5.419397, 41.284839], [5.530371, 2.795684, 25.890528], [5.560564, 2.738359, 33.571617], [0.012258, 2.666242, 41.288413], [2.706952, 0.309503, 22.058766], [2.756961, 0.127213, 29.605753], [2.772162, 0.05788, 37.292423], [2.767648, 0.015577, 45.021715], [5.52699, 2.878254, 29.59501], [5.544902, 2.805671, 37.288801], [5.567782, 2.745886, 45.008807]]}}, "run_times": ["r²SCAN relaxation of a strained layer in the DFT code, 4 runs (20 atoms): 40 to 51 s each on 16 vCPUs (AMD EPYC).", "r²SCAN bands and permittivity of a strained layer in the DFT code, 2 runs (20 atoms): 104 to 178 s each on 16 vCPUs (Intel Xeon).", "r²SCAN, HSE06, dielectric-dependent hybrid and spin–orbit levels of a strained layer in the DFT code, 2 runs (20 atoms): 241 to 245 s each on 16 vCPUs (Intel Xeon).", "r²SCAN relaxation of the superlattice (120 atoms): 263 s on 16 vCPUs (Intel Xeon)."]}